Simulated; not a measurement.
{"formula": "Ni2RhSb", "space_group": "P4/mmm", "property": "Mössbauer parameters", "of": {"nucleus": "121Sb"}, "method": {"name": "r²SCAN", "program": "dft", "known_error": "In our tests its isomer shifts missed 16 measured ones by 0.5 mm/s on average, and its quadrupole couplings missed 83 measured ones of various elements, three of them Sb's, by 10% in the median."}, "notes": ["The parameters are for atoms at rest. Velocities are for the γ ray of 37.13 keV. The coupling is eQVzz, for the ground level's tabulated quadrupole moment Q of −543 mb (Stone, IAEA, INDC(NDS)-0833, 2021).", "The isomer shift is against InSb, from the density at the nucleus by a straight line that is fitted to the measured shifts of 16 sites. In our tests that line put InSb itself at +0.47 mm/s, and not at zero. How well it ranks similar crystals hasn't been tested.", "Spin–orbit coupling is left out, which can move the gradients at and beside Sb. In our tests it moved some heavy elements' by next to nothing, and Bi's in Bi₂Se₃ by over half."], "values": {"sites": {"Sb": {"isomer_shift_mm_per_s": 2.62, "quadrupole_coupling_mm_per_s": -1.75, "Vzz_1e21_V_per_m2": 3.99, "asymmetry": 0, "Vzz_axis": "along c"}}}, "structure": {"cell": {"a": 3.792, "c": 3.75}, "sites": [["Ni", "2e", 0, 0.5, 0.5], ["Rh", "1a", 0, 0, 0], ["Sb", "1c", 0.5, 0.5, 0]], "relaxed_in": "r²SCAN", "starting_structure": "a calculated one from the Alexandria database"}, "ground_state": {"method": "r²SCAN", "program": "dft", "energy_above_hull_meV_per_atom": 91, "magnetic_order": "none"}, "notes_on_the_results": {"notes": ["By Löwdin's projections, Sb's valence shell holds 1.58 s and 3.39 p electrons, of which the p orbital along the axis of Vzz holds 1.15 electrons, and the two across it 1.12 each on average. These counts move charge from anions to cations, so they compare only between sites with like neighbours, and to about 0.03 electron. In our tests an imbalance of under 0.2 electron followed the gradient poorly. In a few test crystals an s electron was worth about −19 mm/s of shift, and a p electron +1."]}, "run_times": {"this_property": ["r²SCAN single point with electric field gradients (4 atoms, 18,522 k-points): 18 s on 16 vCPUs (AMD EPYC).", "r²SCAN single point with electric field gradients (4 atoms, 6,750 k-points): 20 s on 4 vCPUs (AMD EPYC).", "r²SCAN single point (4 atoms, 3,920 k-points): 26 s on 4 vCPUs (AMD EPYC).", "Together these used 7.9 vCPU-minutes."]}}